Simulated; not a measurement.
{"formula": "Sc2InSb", "space_group": "I-4m2", "property": "orbital make-up of the electronic states", "method": {"name": "r²SCAN, with Löwdin's projections of the states", "program": "our DFT code", "known_error": "In our tests on 61 crystals, our DFT code and VASP agreed within 0.05 eV on a centre and 1 point on a share nine times in ten, but another choice of orbitals often changes a share by 10 to 60% of itself, and typically moves a centre by 0.1 eV, or by 0.3 for an early metal's d and 0.7 for a metal's p."}, "notes": ["Our DFT code projects the states on free atoms' orbitals, made orthogonal by Löwdin's method, and our own script averages over energy, so counts and shares are approximate.", "A shell's centre is the mean energy of the middle 80% of its filled states, over all its element's atoms, and its marks are the means around their 10% and 90% points. Its count includes its share of the bonds, so a formally empty shell has one too.", "Energies are from the Fermi level, and states are counted down to −17 eV. A shell may have gaps between its marks, so its centre is a mean and needn't be a level. Weight in a distant band can pull a mark far out, and the centre too.", "Densities of states are of both spins, and are converged to about 5%, except beside narrow peaks and in dips. Those at the Fermi level are averaged over about 0.1 eV, so beside a steep edge they take in its tail.", "The rest of the states lies in shells that aren't named, such as most elements' outer s, or in no orbital, as between the atoms. Most metals' empty p shells aren't projected on, so their neighbours' counts and shares take in part of that weight.", "The d shell of Sc is wide enough to take in part of the neighbours' states, so its weight in the filled states and at the Fermi level can be too high.", "These states are calculated without spin–orbit coupling, which would split In 5p and Sb 5p."], "structure": {"cell": {"a": 4.215, "c": 10.246}, "sites": [["Sc", "2a", 0, 0, 0], ["Sc", "2c", 0, 0.5, 0.25], ["In", "2b", 0, 0, 0.5], ["Sb", "2d", 0, 0.5, 0.75]], "relaxed_in": "r²SCAN", "starting_structure": "a calculated one from the Alexandria database"}, "values": {"filled_shells": {"Sc 3d": {"electrons_per_atom": 1.9, "centre_eV": -1.71, "lower_mark_eV": -5.4, "upper_mark_eV": -0.3}, "In 5s": {"electrons_per_atom": 1.3, "centre_eV": -5.44, "lower_mark_eV": -7.7, "upper_mark_eV": -2.2}, "In 5p": {"electrons_per_atom": 2.4, "centre_eV": -2.37, "lower_mark_eV": -7.4, "upper_mark_eV": -0.5}, "Sb 5s": {"electrons_per_atom": 1.6, "centre_eV": -9.96, "lower_mark_eV": -10.8, "upper_mark_eV": -5.6}, "Sb 5p": {"electrons_per_atom": 3.7, "centre_eV": -3.42, "lower_mark_eV": -5.9, "upper_mark_eV": -1.6}}, "states_at_the_fermi_level_per_eV_per_atom": 0.47, "mean_states_per_eV_per_atom_in_ranges_from_the_fermi_level": {"−1.5 to 0 eV": 0.64, "−0.3 to 0 eV": 0.54, "0 to 0.3 eV": 0.46, "0 to 1.5 eV": 0.86}, "shares_at_the_fermi_level_percent": {"Sc 3d": 71, "In 5p": 18, "Sb 5p": 5, "In 5s": 1, "Sb 5s": 1, "the rest": 6}, "states_at_the_fermi_level_per_eV_per_atom_of_its_element": {"Sc 3d": 0.66, "In 5s": 0.015, "In 5p": 0.33, "Sb 5s": 0.011, "Sb 5p": 0.09}}, "ground_state": {"method": "r²SCAN", "program": "our DFT code", "energy_above_hull_meV_per_atom": 140, "magnetic_order": "none"}, "notes_on_the_results": {"notes": ["Within 1.5 eV of the Fermi level the density of states, per eV and atom and averaged over about 0.1 eV, is highest (1.76) at +1.20 eV. Within 1.5 eV of the Fermi level it is lowest (0.44) at +0.05 eV."]}, "run_times": {"this_property": ["Our DFT code, r²SCAN single point with density of states (4 atoms, 9×9×9 k-mesh, 17×17×17 k-mesh for the density of states): 41 s on 4 vCPUs (Intel Xeon)."]}}